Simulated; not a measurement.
{"formula": "CoAl6", "space_group": "Cmcm", "property": "optical response and colour of a metal", "method": {"name": "r²SCAN", "program": "dft", "known_error": "In our tests on 21 metals, its reflectance near 633 nm missed the measured one by 4 percentage points in the median, but by 19 to 28 in copper, TiN and AuAl₂, and in an earlier test by 38 in VN."}, "notes": ["The spectrum is that of independent particles, without local fields or spin–orbit coupling. The free electrons' damping isn't calculated, but taken as 0.1 eV. The transitions between bands are smeared by 0.1 eV, and their lifetimes, which would smooth peaks and dips, are left out.", "A reflectance is a flat surface's at normal incidence, and the colour is that of its mirror reflection in daylight. They and ε are means over polarisations. The film is free-standing and has that mean ε, and the sunlight is AM1.5G. The sphere is far smaller than the wavelength, and a value for a range is a mean over photon energy. The dip is the lowest clear local minimum from 390 to 750 nm, and its place is only rough.", "The lowest plasmon is taken as the first energy at which ε₁ rises through zero with an ε₂ under 2, or under 5 if that zero is sharp. The strongest peak of energy loss can lie far higher. Over 8 eV ε₁ often grazes zero, so the plasmon can be many eV wide, and another zero could have counted. Its energy hasn't been tested against measurement.", "The remaining notes are on the crystal's structure and ground state.", "r²SCAN puts the magnetic metals Cr, Fe and Co too low in energy beside many of their compounds, so one that has been made can seem unstable, most of all where that element is among its competing phases."], "values": {"unscreened_plasma_energy_of_free_electrons_eV": 4.82, "least_unscreened_plasma_energy_over_polarisations_eV": 4.55, "polarisation_of_plasmon_and_onset": "along c", "lowest_plasmon_eV": 17.37, "interband_onset_eV": null, "reflectance_percent": {"450 nm": 64, "550 nm": 69, "633 nm": 71, "650 nm": 71}, "permittivity_at_633_nm": {"ε1": -14, "ε2": 38}, "dip_in_reflectance": {"wavelength_nm": 460, "reflectance_percent": 64}, "interband_ε2": {"0.5 eV": 105, "0.75 eV": 85, "1 eV": 62, "1.25 eV": 55, "1.5 eV": 49, "2 eV": 37, "3 eV": 27, "5 eV": 6.0}, "plasmonic_quality_−ε1/ε2_at_633_nm": 0.37, "colour_CIELAB": {"L*": 86, "a*": 0, "b*": 4, "C*": 4}, "sunlight_absorbed_by_an_opaque_piece_percent": 30, "daylight_through_a_10_nm_film_percent": 12, "width_of_hyperbolic_range_eV": 0.0, "absorption_of_a_small_sphere_in_water_um2_per_um3": {"400 to 700 nm": 8.4, "700 to 1350 nm": 2.6}, "mean_interband_ε2_from_800_to_2500_nm": 69}, "structure": {"cell": {"a": 7.394, "b": 6.383, "c": 8.694}, "sites": [["Co", "4c", 0, 0.0365, 0.25], ["Al", "8e", 0.1792, 0, 0], ["Al", "8f", 0, 0.3538, 0.0997], ["Al", "8g", 0.1814, 0.7055, 0.25]], "relaxed_in": "r²SCAN", "starting_structure": "a calculated one from the Alexandria database"}, "ground_state": {"method": "r²SCAN", "program": "dft", "energy_above_hull_meV_per_atom": 59, "magnetic_order": "none"}, "notes_on_the_results": {"notes": ["The free electrons' plasma energy is 4.82 eV (4.6 along a, 4.5 along b and 5.3 along c). The plasmon is given for light polarised along c, where the crystal conducts best. With the transitions between bands, the lowest plasmon lies at 17.37 eV, where that polarisation's ε₁ rises through zero and ε₂, with the free electrons' part, is 0.17.", "For light polarised along c, the ε₂ of the transitions between bands is already over 1 at 0.3 eV, the lowest energy that is looked at, so no onset is given. A clear window, in which it stays under 1 just above the plasmon, is looked for only where the plasmon lies under 5 eV.", "At 633 nm, depending on the polarisation, it reflects 68% along a, 72% along b and 72% along c, a contrast of 5 points by the unrounded values.", "The absorption of a small sphere of it in water has no strong, clear peak between 0.5 and 5 eV, but rises to 43 μm² per μm³ by 5 eV. The sphere's plasmon needs ε₁ near −3.5 and a small ε₂.", "From 1.00 eV to 1.65 eV, ε₁ is negative for one polarisation and positive for another. But to count as hyperbolic it has to be larger in size than ε₂ in both, and no such range is 0.05 eV wide. Within that stretch it comes nearest at 1.30 eV, where ε is 13 + 49i along a, −16 + 65i along b and −15 + 56i along c."]}, "run_times": {"this_property": ["r²SCAN single point with independent-particle optics (14 atoms, 294 k-points, 73 empty bands): 15 min on 4 vCPUs (AMD EPYC)."]}}